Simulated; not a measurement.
{"formula": "MgFeGeO4", "space_group": "Imma", "property": "band gap and magnetic moments under pressure", "method": {"name": "r²SCAN+U (U = 2.5 eV on Fe), from cells of slightly less and more volume with the shape and atoms relaxed, at 0 K", "program": "dft", "known_error": "In our tests of r²SCAN on nine mostly stiff crystals without moments, the gap's dE/d ln V was on average 1.0 eV from the measured one and its dE/dP 7 meV per GPa, though a soft crystal's error per GPa can be many times that, and those tests say nothing of a magnet's slopes."}, "notes": ["The remaining notes are on the crystal's structure and ground state.", "In our tests on oxides, the gap in r²SCAN with a U missed measured ones by 0.5 eV on average, and was about as often too wide as too narrow.", "r²SCAN+U can choose the wrong magnetic order, or give one to a crystal that really has none."], "values": {"gap_slope_with_pressure_meV_per_GPa": 17.9, "gap_slope_with_log_volume_eV": -3.24, "least_direct_gap_slope_with_log_volume_eV": -3.24, "log_moment_slope_with_log_volume": 0.09, "hydrostatic_bulk_modulus_GPa": 181}, "structure": {"cell": {"a": 5.823, "b": 5.966, "c": 8.368}, "sites": [["Mg", "4a", 0, 0, 0], ["Fe", "4c", 0.25, 0.25, 0.25], ["Ge", "4e", 0, 0.25, 0.6248], ["O", "8h", 0, 0.0079, 0.7492], ["O", "8i", 0.2498, 0.25, 0.9971]], "relaxed_in": "r²SCAN+U (U = 2.5 eV on Fe)", "starting_structure": "a calculated one from the Alexandria database"}, "ground_state": {"method": "r²SCAN+U", "program": "dft", "energy_above_hull_meV_per_atom": 0, "band_gap_eV": 2.07, "magnetic_order": "antiferromagnetic"}, "notes_on_the_results": {"notes": ["With 2% less and more volume (steps of 0.02 in ln V), and the shape and atoms relaxed, in the same magnetic order, the pressure changes by +3.78 and −3.47 GPa, which is a bulk modulus of 181 GPa. Each 1% of volume changes a by 0.36%, b by 0.32% and c by 0.32%.", "The r²SCAN+U gap changes by +67 meV when squeezed and by −63 meV when stretched, so dE/d ln V is −3.24 eV and dE/dP is 17.9 meV per GPa.", "The gap stays direct, so the least direct gap has nearly the same slope.", "The integral of the spin density's size, which is 0.56 μB per atom, changes by −0.18% when squeezed and by +0.17% when stretched, so d ln m/d ln V is 0.09."]}, "run_times": {"this_property": ["r²SCAN+U relaxation in a fixed cell, 6 runs (28 atoms, 150 k-points, spin-polarised): from 29 s (1 step) to 88 s (4 steps) on 16 vCPUs (AMD EPYC), summing to 6.2 min.", "r²SCAN+U single point with band energies, 3 runs (28 atoms, 150 k-points, bands at 47 k-points, spin-polarised): 17 to 34 s each on 16 vCPUs (AMD EPYC), summing to 73 s.", "Together these used 2.0 vCPU-hours."]}}